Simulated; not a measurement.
{"formula": "TlHg2UCl6", "space_group": "Fm-3m", "property": "effective masses", "method": {"name": "r²SCAN+U without spin–orbit coupling or phonons, as the bare bands' conductivity masses, averaged over each edge's carriers at 300 K", "program": "The DFT code and BoltzTraP2 26.3.1"}, "notes": ["The distance to the next band is the least at one k-point, among the states within 0.1 eV of the edge.", "The masses are averaged over magnetic domains.", "The moments are held in their order, which a real crystal may have lost at 300 K. Another order, even of nearly the same energy, can halve or double a heavy mass.", "These masses can depend strongly on the U, and with the same U two codes differed by a quarter in one of our tests. Real carriers in such a crystal may hop as small polarons, which are left out.", "In reality an actinide's 5f bands are much changed by spin–orbit coupling and by correlation, which are left out, so the figures for any edge that is made of them are only a rough guide.", "The remaining notes are on the crystal's structure and ground state.", "The ground state's moments on uranium are the spins alone, without the orbital moments that spin–orbit coupling brings. The real moments on uranium, and their order, may be quite different, or they may vanish.", "In our tests on UO₂, CeO₂ and CeF₃, the gap in r²SCAN+U was about 1 to 3 eV too narrow (against the measured gaps in Chen and Kaltsoyannis, J. Phys. Chem. C 126, 11426, 2022; Lukens et al., Chemical Science, 2023; and Itoh et al., Journal of Luminescence, 2009).", "With spin–orbit coupling a gap in r²SCAN+U is usually too narrow, so it needn't be nearer the real one than the gap without.", "r²SCAN+U can choose the wrong magnetic order, or give one to a crystal that really has none."], "caution": "Some of these results are doubtful; see the notes after them.", "values": {"electron_mass_mₑ": 23, "electron_density_of_states_mass_mₑ": 18, "effective_density_of_conduction_states_at_300_K_per_cm3": 2e+21, "distance_to_the_next_conduction_band_of_its_spin_eV": 0.0, "hole_mass_mₑ": 5.7, "hole_density_of_states_mass_mₑ": 15, "effective_density_of_valence_states_at_300_K_per_cm3": 1.4e+21, "distance_to_the_next_valence_band_of_its_spin_eV": 0.0}, "structure": {"cell": {"a": 11.411}, "sites": [["Tl", "4a", 0, 0, 0], ["Hg", "8c", 0.25, 0.25, 0.25], ["U", "4b", 0.5, 0.5, 0.5], ["Cl", "24e", 0.278, 0, 0]], "relaxed_in": "r²SCAN+U (U = 1 eV on uranium)", "starting_structure": "a calculated one from the Alexandria database"}, "ground_state": {"method": "r²SCAN+U", "program": "dft", "energy_above_hull_meV_per_atom": 147, "magnetic_order": "antiferromagnetic"}, "notes_on_the_results": {"notes": ["The magnetic cell is twice as large as the crystal's primitive cell. That folds the bands, so the next band can be the same one, brought from another wavevector.", "The remaining notes are on the crystal's structure and ground state.", "The spins lie 8.1 Å or more apart and hardly couple, so they would be paramagnetic at all but the lowest temperatures."], "on_the_method": {"known_error": "We have no test on magnets or on bands as narrow as its electrons' and holes', whose masses depend strongly on the functional and the U, and whose real carriers often hop as small polarons."}}, "run_times": {"this_property": ["r²SCAN+U single point with band energies, 7 runs (20 atoms, 64 k-points, spin-polarised): from 49 s (bands at 16 k-points) to 7.4 min (bands at 256 k-points) on 16 vCPUs (Intel Xeon), summing to 27 min.", "BoltzTraP2, band interpolation and Boltzmann transport (20 atoms, 22 bands, 354 irreducible k-points): 8 s on 4 vCPUs (AMD EPYC).", "Together these used 7.3 vCPU-hours."]}}